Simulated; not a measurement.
{"formula": "Hf3IrCu2Al3", "space_group": "P-62m", "property": "relaxed structure and formation energy", "method": {"name": "r²SCAN", "program": "dft", "known_error": "On alloys and other crystals with few anions or none in our tests, it missed measured formation enthalpies by 0.05 eV per atom and volumes by 1.5% on average. Its competing phases and elements may have used any of our builds. Put on one zero, their energies agreed within 0.13 meV per atom in nine of ten, but about one magnetic run in fifty ended in another state."}, "notes": ["A learned potential took the relaxation's first steps, and DFT finished it. No distortion of lower symmetry was looked for, except any that an order of spins or orbitals brings, so the crystal may be unstable against one.", "The values with spin–orbit coupling rest on a further run, with no atom moved. All the others leave it out.", "The hull is built from a list of measured and predicted phases of these elements, in the same method. Most of those were relaxed by a learned potential and then loosely by DFT, which in a few left the potential's cell as it was.", "In our tests the cohesive energies of 22 transition metals missed by 0.4 eV per atom on average, and a compound carries its elements' errors in proportion.", "The states at the Fermi level are averaged over about 0.1 eV.", "The formation energy is relative to hcp Hf, fcc Ir, fcc Cu and fcc Al.", "Our list of phases has no other structure of this formula, so none was compared."], "structure": {"cell": {"a": 6.482, "c": 4.067}, "sites": [["Hf", "3f", 0.4205, 0, 0], ["Ir", "1a", 0, 0, 0], ["Cu", "2d", "1/3", "2/3", 0.5], ["Al", "3g", 0.7529, 0, 0.5]], "relaxed_in": "r²SCAN", "before_relaxation": {"source": "a calculated one from the Open Quantum Materials Database", "space_group": "P-62m", "cell": {"a": 6.517, "c": 4.071}, "sites": [["Hf", "3f", 0.4197, 0, 0], ["Ir", "1a", 0, 0, 0], ["Cu", "2d", "1/3", "2/3", 0.5], ["Al", "3g", 0.7522, 0, 0.5]]}}, "values": {"formation_energy_eV_per_atom": -0.643, "energy_above_hull_meV_per_atom": 0, "cohesive_energy_eV_per_atom": 5.62, "band_gap_eV": 0.0, "states_at_fermi_level_per_eV_per_atom": 0.59, "unenhanced_sommerfeld_coefficient_mJ_per_K2_per_mol_of_atoms": 1.39, "density_g_per_cm3": 10.5, "volume_Å3_per_atom": 16.44, "magnetic_order": "none", "formation_energy_with_spin_orbit_eV_per_atom": -0.643, "band_gap_with_spin_orbit_eV": 0.0, "states_at_fermi_level_with_spin_orbit_per_eV_per_atom": 0.61, "dimensions_of_bonding": 3, "is_polar": false, "nearest_neighbours_Å": {"Cu–Al": 2.49, "Ir–Al": 2.59, "Hf–Ir": 2.73}, "neighbours": {"Hf": "1 Ir at 2.73 Å, 4 Cu at 2.81 Å, 6 Al (2 at 2.96 and 4 at 3.12 Å) and 4 Hf at 3.36 Å", "Ir": "6 Al at 2.59 Å and 3 Hf at 2.73 Å", "Cu": "3 Al at 2.49 Å and 6 Hf at 2.81 Å", "Al": "2 Cu at 2.49 Å, 2 Ir at 2.59 Å, 2 Al at 2.77 Å and 6 Hf (2 at 2.96 and 4 at 3.12 Å)"}, "shortest_distances_of_other_pairs_Å": {"Cu–Cu": 3.74}, "lowest_mixture_of_other_formulas": [{"formula": "HfCuAl", "space_group": "P-62m", "share_of_atoms": 0.667, "formation_energy_eV_per_atom": -0.441, "structure_is_from": "Alexandria"}, {"formula": "HfIrAl", "space_group": "Pnma", "share_of_atoms": 0.333, "formation_energy_eV_per_atom": -1.016, "structure_is_from": "OQMD"}], "energy_above_that_mixture_meV_per_atom": -10}, "notes_on_the_results": {"notes": ["The relaxed crystal is itself among the listed phases, one from OQMD.", "No lower state came from starting with parallel or opposed spins."]}, "run_times": {"relaxation_and_ground_state": ["The learned potential PET-MAD, first guess at the structure, which DFT may not use (9 atoms): 12 s on 4 vCPUs (AMD EPYC).", "r²SCAN single point, 8 runs (9 atoms): from 13 s (324 k-points, light settings) to 42 s (324 k-points, spin-polarised, light settings) on 4 vCPUs (AMD EPYC), summing to 2.8 min.", "r²SCAN single point, 4 runs (18 atoms, spin-polarised, light settings): from 15 s to 27 s (both of those: 180 k-points) on 16 vCPUs (AMD EPYC), summing to 96 s.", "r²SCAN relaxation (9 atoms, 324 k-points, 5 steps): 19 s on 4 vCPUs (AMD EPYC).", "r²SCAN relaxation (9 atoms, 768 k-points, 4 steps): 16 s on 16 vCPUs (AMD EPYC).", "r²SCAN single point with band energies (9 atoms, 360 k-points, bands at 134 k-points): 38 s on 4 vCPUs (AMD EPYC).", "r²SCAN single point with density of states (9 atoms, 175 k-points, 1,400-point k-mesh for the density of states): 24 s on 4 vCPUs (AMD EPYC).", "r²SCAN+SOC single point with density of states (9 atoms, 175 k-points, 1,400-point k-mesh for the density of states): 27 s on 16 vCPUs (AMD EPYC).", "Together these used 55 vCPU-minutes."]}}